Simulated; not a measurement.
{"material": "amorphous In₄₁Sn₃₆Al₂₃ oxide", "nominal_atomic_percent": {"Al": 8.58, "In": 15.3, "O": 62.69, "Sn": 13.43}, "how_its_cells_were_made": "The learned potential PET-MAD-S 1.6 cooled 6 melts of about 100 atoms (starting temperature 3600 to 3800 K) at 79 to 84 K/ps, with its pressure corrected to DFT's, to 45% of their starting temperature, and then to 300 K in a few ps. VASP, in r²SCAN+rVV10 without spin, then relaxed each glass's atoms and volume at 0 K. Springs kept the hot anions from pairing. So fast a quench leaves more disorder than a real glass has, and the composition may really crystallise or unmix.", "cells": 6, "density": {"method": "The volume that VASP's r²SCAN+rVV10 gave after the learned potential's quench.", "known_error": "It was 4% from the measured density (root mean square) in 45 oxide glasses and dense films.", "g_per_cm3": 6.05}, "thermal_conductivity": {"method": "Calculated by the harmonic theory of Allen and Feldman, in r²SCAN+rVV10 without spin, by our plane-wave PAW DFT code. That relaxed each cell's atoms again at its volume, to 0.003 eV/Å, and found its force constants by perturbation theory, at 500 eV and Γ. They were interpolated to 4×4×4 wavevectors, with the long-ranged forces of the Born charges. A mode's diffusivity sums its couplings to the others by the heat flux, and we gave that sum's delta function a Gaussian's standard deviation of 1.1 to 1.2 meV, which is four spacings of the lower half of the modes. The modes have Bose–Einstein statistics, and the structure is frozen at every temperature. Anharmonicity, the long free paths of sound waves, any electrons' heat and a film's interfaces are left out.", "known_error": "It usually reads low, and it failed its check on films. For about 55 bulk oxide glasses at room temperature, it gave a median 0.8 of the measured value, and 0.65 to 1.1 for eight in ten. About a quarter of those were measured as diffusivities, which we multiplied by our own heat capacities. For 19 oxide and nitride films the median was 0.8 too, but that range was 0.5 to 1.6, and it predicted the changes between one laboratory's films no better than assuming none. In–Zn and In–Ga–Zn oxides read 0.45 to 0.75, and no oxide of Hf or Zr could be checked. Other temperatures are nearly unchecked, and the cold values can be much lower still, as Si₃N₄'s was at 100 K.", "numerical_tests": "In tests on three to fourteen oxide cells each, other k-points, a higher cutoff or HSE06 moved the value at 300 K by under 2%. Twice the atoms moved Al₂O₃'s by 2%, and SiO₂'s by −1 ± 8%. VASP's force constants, with our own sum, agreed within 3% in two cells.", "at_300_k_w_per_m_k": 0.79, "its_standard_error_over_the_cells": 0.01, "by_cell_at_300_k_w_per_m_k": {"1": 0.808, "2": 0.81, "3": 0.828, "4": 0.79, "5": 0.734, "6": 0.769}, "thermal_diffusivity_at_300_k_mm2_per_s": 0.322, "by_temperature_w_per_m_k": {"100 K": 0.419, "150 K": 0.563, "200 K": 0.666, "250 K": 0.738, "300 K": 0.79, "400 K": 0.854, "500 K": 0.889, "600 K": 0.91}}, "minimum_thermal_conductivity": {"method": "Cahill and Pohl's formula, for comparison, with the speeds of sound from Voigt's averages of VASP's r²SCAN+rVV10 elastic constants. For those a learned potential proposed how the ions follow a strain.", "known_error": "For about 75 oxides and nitrides, the value at 300 K was a median 1.0 times the measured one, and 0.7 to 1.6 for eight in ten. Such cells' Young's moduli average about a fifth under the measured ones, so the speeds are probably a tenth low.", "longitudinal_and_transverse_speeds_km_per_s": [5.46, 2.8], "at_300_k_w_per_m_k": 1.0, "at_high_temperature_w_per_m_k": 1.1}, "thermodynamics": {"method": "Our harmonic sums over the same r²SCAN+rVV10 modes of our DFT code, at constant volume.", "known_error": "They weren't checked against measurements. They leave out anharmonicity, expansion, the glass transition and the configurational entropy.", "heat_capacity_j_per_g_k": {"100 K": 0.166, "150 K": 0.25, "200 K": 0.317, "250 K": 0.368, "300 K": 0.406, "400 K": 0.455, "500 K": 0.483, "600 K": 0.5}, "vibrational_entropy_at_300_k_j_per_k_and_mole_of_atoms": 19.4, "zero_point_energy_mev_per_atom": 70.2}, "vibrations": {"method": "Our sums over the same harmonic r²SCAN+rVV10 modes and Allen–Feldman diffusivities of our DFT code, with the cells pooled. A participation ratio is 1 where all atoms share a mode's energy equally.", "known_error": "They weren't checked against measurements. In four cells of various glasses, VASP's wavenumbers agreed within about 5 cm⁻¹ (root mean square). So small a cell describes the lowest band poorly, and overstates a localised mode's participation ratio.", "columns": ["per cent of the modes", "their mean diffusivity in mm²/s", "per cent of the conductivity at 300 K", "their mean participation ratio at Γ", "per cent of the infrared intensity at Γ, by the Born charges of every cell"], "by_wavenumber_per_cm": {"0 to 50": [1.5, 0.935, 5.7, 0.18, 0.3], "50 to 100": [7.3, 0.519, 15.5, 0.23, 1.1], "100 to 150": [10.0, 0.434, 17.5, 0.28, 2.1], "150 to 200": [9.0, 0.377, 13.4, 0.35, 3.6], "200 to 250": [8.2, 0.308, 9.6, 0.38, 5.4], "250 to 300": [7.6, 0.263, 7.2, 0.38, 7.4], "300 to 350": [6.4, 0.234, 5.1, 0.35, 6.3], "350 to 400": [6.4, 0.229, 4.7, 0.32, 8.4], "400 to 450": [6.5, 0.239, 4.6, 0.29, 8.9], "450 to 500": [6.5, 0.252, 4.5, 0.3, 12.6], "500 to 550": [5.9, 0.259, 3.9, 0.28, 10.2], "550 to 600": [5.7, 0.235, 3.1, 0.26, 7.9], "600 to 650": [4.9, 0.203, 2.1, 0.22, 6.8], "650 to 700": [4.5, 0.162, 1.4, 0.16, 4.9], "700 to 750": [3.7, 0.137, 0.8, 0.14, 4.6], "750 to 800": [3.2, 0.119, 0.6, 0.1, 4.6], "800 to 850": [1.7, 0.094, 0.2, 0.06, 2.7], "850 to 900": [0.8, 0.063, 0.1, 0.04, 1.6], "900 to 950": [0.2, 0.026, 0.0, 0.02, 0.4], "950 to 1000": [0.1, 0.009, 0.0, 0.02, 0.2]}}, "dielectric_response": {"method": "Perturbation theory in r²SCAN+rVV10 by our DFT code, on a shifted 2×2×2 mesh, with the ions' part from the harmonic modes at Γ. One soft mode can dominate that part in a cell, so these are medians over every cell.", "known_error": "These weren't themselves checked against measurements. In 356 oxide cells both constants were a median 2% above those of a method in VASP, whose static constant erred by about 25% against measured oxides. That one was 1.6 to 1.8 times too high for five of nine films with much La or Zr, and only 0.4 to 0.6 of the four highest measured constants, those of Nb₂O₅, SrTa₂O₆, LaLuO₃ and a bismuth borate.", "electronic_dielectric_constant": 4.01, "static_dielectric_constant": 14.3, "mean_born_charges_e": {"Al": 2.89, "In": 3.3, "O": -2.06, "Sn": 3.99}}, "run_times": ["r²SCAN+rVV10 relaxation, perturbation theory with a field and Allen–Feldman sums in our DFT code, 6 runs (99 to 102 atoms): 532 to 943 s each on 16 vCPUs (AMD EPYC, Intel Xeon)."]}